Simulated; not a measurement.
{"material": "amorphous Ga₀.₉Al₀.₁O₁.₅ on Si", "family": "amorphous insulators on silicon, germanium and other cubic channels", "design": {"channel": "Si", "host": "Ga", "guest": "Al", "share": 0.1, "nitrogen": 0}, "what": "one periodic stack of amorphous Ga₀.₉Al₀.₁O₁.₅ and Si(001), with two interfaces", "formula": "Al5Ga49O97Si88", "method": "A stack is periodic, with two abrupt interfaces on Si(001), and has no native oxide, interlayer, hydrogen or fixed charge. The insulator has just enough extra anions to take the electrons of the faces' cut bonds. The insulator was melted and quenched between the faces by the learned potential PET-MAD, with every mass set to 25 u, under restraints that keep the channel whole, its back bonds free of anions, the anions apart and the film unpolarised. Then r²SCAN relaxed it for up to about eight steps at one k-point, with the channel's inner planes held, and lined up the two sides by the potentials at their atoms. The insulator's edges are medians over 6 cells of the glass alone, which PET-MAD quenched and r²SCAN relaxed. They are from PBE0 with 1/ε∞ of exact exchange, in one snapshot of PET-MAD's zero-point and 300 K vibrations. The channel's edges are HSE06's at r²SCAN's lattice, with the valence edge raised as spin–orbit coupling raises r²SCAN's. The code is our DFT code, but for the channel's lattice and spin–orbit shift and the glass's ε∞, which are VASP's.", "check_against_measurements": {"summary": "This method failed its check, against internal photoemission from one group on 12 channels and photoemission from seven groups on silicon. Between channels, a change in the insulator's conduction edge over the channel's valence edge was 0.68 eV off (root mean square), where 0.5 was allowed and predicting no change gives 0.70. A change of insulator was 0.69 eV off for electrons, against 0.64, and 0.87 for holes, against 0.92. Without silica, both were about twice as far off as predicting no change. Against internal photoemission, the conduction edges of insulators other than silica lay 0.5 eV too low on silicon, on average, and 0.5 eV too high on germanium. Barriers for holes were 0.7 eV too high on average, and Al₂O₃'s and HfO₂'s on silicon 0.9 to 2.3 eV too high. Nine of the alloy channels weren't compared, SiGe among them. The channel's gap, which the barrier for electrons subtracts, is unchecked, as are the density, the permittivity and the bonds.", "properties": {}}, "caveats": ["The potential feels no long-range field, and it sets where the ions near the interface end up, and so the interface's dipole. Melting eight pairs again in r²SCAN moved their mean barriers by up to 0.7 eV, and the standard errors leave that out.", "A stack has a gap if r²SCAN gives it over 0.3 eV at its one k-point. The others are averaged in, and the mean is unsound if they are the majority.", "By our own rule, a cell is partly crystallised if its cations' strongest Bragg peak is over half a perfect crystal's. Glassy ones have 0.15 to 0.4 of it, and some lie between.", "The hybrid's gaps of these glasses can miss those of real films by about 2 eV either way. Silica's is 9.9 eV against a measured 8.9 (Afanas'ev and Stesmans, 2000)."], "this_stack": {"electron_barrier_ev": null, "hole_barrier_ev": null, "r2scan_gap_at_one_k_point_ev": 0.024}, "mean_of_all_stacks": {"electron_barrier_ev": null, "hole_barrier_ev": null, "percent_with_a_gap": 0.0}, "partly_crystallised": false, "strongest_bragg_peak_of_the_cations": 0.205, "mean_atom_of_the_channel_faces": {"bonds_to_insulator_anions": 2.0, "bonds_to_insulator_cations": 0.0, "bonds_along_the_face": 0.0, "share_with_under_four_bonds": 0.0}, "largest_force_left_ev_angstrom": 0.079, "quench_ps": 14.7, "structure_from_learned_potential": {"lattice_angstrom": [[10.88, 0.0, 0.0], [0.0, 10.88, 0.0], [0.0, 0.0, 31.538]], "sites_fractional": [["Si", 0.0246, 0.022, 0.433], ["Si", 0.2444, 0.2198, 0.4378], ["Si", 0.9758, 0.484, 0.435], ["Si", 0.2773, 0.7672, 0.4302], ["Si", 0.4706, 0.9872, 0.4341], ["Si", 0.7822, 0.2627, 0.4345], ["Si", 0.5147, 0.5196, 0.4351], ["Si", 0.724, 0.7255, 0.4307], ["Si", 0.1334, 0.3767, 0.3958], ["Si", 0.3722, 0.1227, 0.387], ["Si", 0.1257, 0.8728, 0.3899], ["Si", 0.3822, 0.6255, 0.3873], ["Si", 0.6262, 0.3706, 0.3935], ["Si", 0.8834, 0.1262, 0.3883], ["Si", 0.6224, 0.8803, 0.3917], ["Si", 0.8687, 0.6187, 0.3877], ["Si", 0.0077, 0.2558, 0.3469], ["Si", 0.2468, 0.9978, 0.3447], ["Si", 0.9982, 0.7484, 0.3466], ["Si", 0.25, 0.4997, 0.3474], ["Si", 0.5017, 0.2507, 0.347], ["Si", 0.7511, 0.0013, 0.3471], ["Si", 0.5042, 0.7541, 0.3451], ["Si", 0.7447, 0.4936, 0.3454], ["Si", 0.125, 0.125, 0.3018], ["Si", 0.375, 0.375, 0.3018], ["Si", 0.125, 0.625, 0.3018], ["Si", 0.375, 0.875, 0.3018], ["Si", 0.625, 0.125, 0.3018], ["Si", 0.875, 0.375, 0.3018], ["Si", 0.625, 0.625, 0.3018], ["Si", 0.875, 0.875, 0.3018], ["Si", 0.0, 0.0, 0.2587], ["Si", 0.25, 0.25, 0.2587], ["Si", 0.0, 0.5, 0.2587], ["Si", 0.25, 0.75, 0.2587], ["Si", 0.5, 0.0, 0.2587], ["Si", 0.75, 0.25, 0.2587], ["Si", 0.5, 0.5, 0.2587], ["Si", 0.75, 0.75, 0.2587], ["Si", 0.125, 0.375, 0.2156], ["Si", 0.375, 0.125, 0.2156], ["Si", 0.125, 0.875, 0.2156], ["Si", 0.375, 0.625, 0.2156], ["Si", 0.625, 0.375, 0.2156], ["Si", 0.875, 0.125, 0.2156], ["Si", 0.625, 0.875, 0.2156], ["Si", 0.875, 0.625, 0.2156], ["Si", 0.0, 0.25, 0.1725], ["Si", 0.25, 0.0, 0.1725], ["Si", 0.0, 0.75, 0.1725], ["Si", 0.25, 0.5, 0.1725], ["Si", 0.5, 0.25, 0.1725], ["Si", 0.75, 0.0, 0.1725], ["Si", 0.5, 0.75, 0.1725], ["Si", 0.75, 0.5, 0.1725], ["Si", 0.125, 0.125, 0.1294], ["Si", 0.375, 0.375, 0.1294], ["Si", 0.125, 0.625, 0.1294], ["Si", 0.375, 0.875, 0.1294], ["Si", 0.625, 0.125, 0.1294], ["Si", 0.875, 0.375, 0.1294], ["Si", 0.625, 0.625, 0.1294], ["Si", 0.875, 0.875, 0.1294], ["Si", 0.0026, 0.9981, 0.0875], ["Si", 0.2489, 0.2514, 0.0848], ["Si", 0.0026, 0.4974, 0.0834], ["Si", 0.2537, 0.7475, 0.0846], ["Si", 0.502, 0.9967, 0.0842], ["Si", 0.7526, 0.2487, 0.0851], ["Si", 0.5016, 0.5001, 0.0859], ["Si", 0.7512, 0.7483, 0.0853], ["Si", 0.1298, 0.3766, 0.0373], ["Si", 0.3714, 0.1203, 0.0422], ["Si", 0.1295, 0.8788, 0.0438], ["Si", 0.3794, 0.622, 0.0402], ["Si", 0.6322, 0.3802, 0.0426], ["Si", 0.8804, 0.1198, 0.0437], ["Si", 0.6309, 0.8732, 0.0399], ["Si", 0.8748, 0.6222, 0.0409], ["Si", 0.015, 0.2276, 0.9987], ["Si", 0.2242, 0.0215, 0.996], ["Si", 0.9924, 0.7653, 0.0024], ["Si", 0.2873, 0.4749, 0.9923], ["Si", 0.4894, 0.2629, 0.0049], ["Si", 0.7868, 0.9725, 0.9979], ["Si", 0.5212, 0.7305, 0.9971], ["Si", 0.7309, 0.5229, 0.9937], ["Ga", 0.3551, 0.2661, 0.6177], ["Ga", 0.2116, 0.0311, 0.7893], ["O", 0.702, 0.6578, 0.7481], ["Al", 0.1103, 0.1242, 0.6085], ["O", 0.0754, 0.4643, 0.6525], ["O", 0.4814, 0.5786, 0.5617], ["Ga", 0.1401, 0.4556, 0.5935], ["O", 0.2341, 0.0876, 0.731], ["Ga", 0.655, 0.6597, 0.5595], ["Ga", 0.8072, 0.0772, 0.6765], ["Ga", 0.4607, 0.8885, 0.7596], ["O", 0.7378, 0.2388, 0.895], ["O", 0.9023, 0.1175, 0.7251], ["O", 0.5313, 0.7737, 0.8121], ["O", 0.0318, 0.5602, 0.8841], ["O", 0.8421, 0.6552, 0.6723], ["O", 0.6115, 0.8239, 0.5576], ["O", 0.4526, 0.4655, 0.4775], ["Ga", 0.8203, 0.7553, 0.7713], ["Ga", 0.8059, 0.4369, 0.5618], ["Ga", 0.704, 0.3623, 0.815], ["O", 0.6477, 0.4759, 0.689], ["Ga", 0.4287, 0.7794, 0.672], ["Ga", 0.8816, 0.6203, 0.8581], ["O", 0.0568, 0.3138, 0.7294], ["O", 0.7608, 0.562, 0.5237], ["Ga", 0.9426, 0.8157, 0.6741], ["Al", 0.3784, 0.4887, 0.8995], ["O", 0.0074, 0.1848, 0.6453], ["Ga", 0.396, 0.2656, 0.8279], ["Al", 0.3472, 0.8526, 0.9229], ["Al", 0.371, 0.7358, 0.8471], ["O", 0.2206, 0.5052, 0.541], ["Ga", 0.887, 0.6637, 0.5029], ["Ga", 0.6125, 0.1432, 0.7575], ["O", 0.1893, 0.2752, 0.5961], ["O", 0.321, 0.3134, 0.7723], ["O", 0.4271, 0.2963, 0.5578], ["Ga", 0.1203, 0.4293, 0.8628], ["O", 0.4112, 0.8881, 0.8711], ["O", 0.5715, 0.2534, 0.8055], ["Ga", 0.963, 0.2011, 0.8399], ["Ga", 0.266, 0.7138, 0.7521], ["O", 0.0671, 0.7081, 0.9631], ["Ga", 0.6016, 0.2261, 0.5972], ["Ga", 0.9821, 0.9787, 0.7422], ["Ga", 0.6604, 0.8333, 0.8466], ["O", 0.8595, 0.9421, 0.6447], ["O", 0.5311, 0.4234, 0.9011], ["O", 0.2212, 0.0228, 0.6333], ["O", 0.7975, 0.871, 0.8126], ["O", 0.7966, 0.7721, 0.4725], ["O", 0.878, 0.4682, 0.7378], ["O", 0.7792, 0.4762, 0.9477], ["Ga", 0.4175, 0.1471, 0.5177], ["O", 0.7113, 0.5295, 0.6017], ["O", 0.7489, 0.0228, 0.9523], ["O", 0.7195, 0.6887, 0.8702], ["Ga", 0.5498, 0.6352, 0.7761], ["O", 0.3663, 0.0127, 0.5523], ["O", 0.3344, 0.1017, 0.8207], ["O", 0.7803, 0.4623, 0.861], ["O", 0.6175, 0.6264, 0.4459], ["O", 0.4946, 0.6553, 0.6419], ["O", 0.3884, 0.3636, 0.9878], ["Ga", 0.9475, 0.9085, 0.84], ["Ga", 0.5445, 0.0457, 0.6696], ["O", 0.6395, 0.985, 0.8703], ["Ga", 0.2345, 0.957, 0.6877], ["O", 0.8139, 0.7383, 0.5848], ["O", 0.1204, 0.1263, 0.984], ["O", 0.9613, 0.499, 0.5801], ["O", 0.3079, 0.2375, 0.4839], ["O", 0.9089, 0.0572, 0.8659], ["Ga", 0.4776, 0.0324, 0.8482], ["O", 0.9262, 0.6492, 0.7998], ["O", 0.5003, 0.2, 0.7124], ["O", 0.9676, 0.981, 0.4774], ["O", 0.8305, 0.9982, 0.5534], ["O", 0.2769, 0.5143, 0.9419], ["O", 0.3097, 0.6526, 0.8038], ["Ga", 0.6239, 0.3063, 0.6863], ["O", 0.0527, 0.9453, 0.7947], ["O", 0.0045, 0.5585, 0.4796], ["O", 0.5944, 0.5044, 0.8099], ["O", 0.0097, 0.7586, 0.5286], ["O", 0.2691, 0.9614, 0.9518], ["O", 0.5062, 0.0624, 0.4762], ["Ga", 0.1566, 0.6216, 0.6673], ["O", 0.4576, 0.7224, 0.7349], ["O", 0.5897, 0.1025, 0.5546], ["O", 0.1319, 0.6152, 0.7302], ["O", 0.7433, 0.2814, 0.5633], ["Ga", 0.3658, 0.675, 0.5922], ["O", 0.1307, 0.1234, 0.4442], ["O", 0.4274, 0.9399, 0.6978], ["O", 0.9649, 0.7811, 0.876], ["O", 0.1015, 0.1748, 0.807], ["Ga", 0.7636, 0.0692, 0.899], ["O", 0.0889, 0.4428, 0.8043], ["Ga", 0.8856, 0.2859, 0.7437], ["O", 0.2906, 0.3925, 0.8628], ["O", 0.4655, 0.1843, 0.877], ["O", 0.2632, 0.7626, 0.6894], ["Ga", 0.9029, 0.6263, 0.6168], ["O", 0.5193, 0.3548, 0.6338], ["O", 0.0741, 0.9155, 0.699], ["Ga", 0.5075, 0.9473, 0.579], ["Ga", 0.3906, 0.4519, 0.5305], ["Ga", 0.7423, 0.1284, 0.5288], ["Ga", 0.7555, 0.8945, 0.596], ["O", 0.6678, 0.0328, 0.7114], ["Ga", 0.0939, 0.707, 0.9072], ["Ga", 0.3365, 0.2226, 0.7216], ["O", 0.0412, 0.7194, 0.638], ["Ga", 0.0137, 0.5423, 0.7642], ["Ga", 0.9796, 0.9311, 0.5313], ["O", 0.8514, 0.2737, 0.8026], ["O", 0.4516, 0.6201, 0.8765], ["Ga", 0.1579, 0.6637, 0.5197], ["O", 0.2928, 0.881, 0.773], ["O", 0.245, 0.7601, 0.5593], ["O", 0.6163, 0.949, 0.6268], ["O", 0.9351, 0.2782, 0.9603], ["O", 0.456, 0.786, 0.9556], ["O", 0.229, 0.6896, 0.4696], ["Ga", 0.1532, 0.3093, 0.777], ["O", 0.0946, 0.0077, 0.5672], ["O", 0.8764, 0.849, 0.729], ["Ga", 0.0975, 0.3061, 0.6715], ["O", 0.6236, 0.626, 0.9826], ["O", 0.8891, 0.8658, 0.9872], ["O", 0.7453, 0.1895, 0.4768], ["O", 0.5431, 0.0101, 0.788], ["Ga", 0.8585, 0.3574, 0.916], ["O", 0.0004, 0.3167, 0.8799], ["O", 0.2602, 0.5674, 0.6223], ["O", 0.388, 0.8428, 0.6141], ["O", 0.7059, 0.1982, 0.6488], ["Ga", 0.5731, 0.2632, 0.9123], ["Al", 0.7713, 0.56, 0.7093], ["Ga", 0.2472, 0.9211, 0.5817], ["O", 0.7143, 0.2772, 0.7364], ["Ga", 0.6145, 0.5505, 0.8698], ["O", 0.5574, 0.2027, 0.9646], ["O", 0.2738, 0.2905, 0.6732], ["O", 0.2489, 0.75, 0.8918], ["Ga", 0.5765, 0.5151, 0.6357], ["O", 0.8788, 0.3732, 0.4481], ["O", 0.4628, 0.1334, 0.6261], ["O", 0.3728, 0.8761, 0.4457]]}, "structure_after_r2scan": {"lattice_angstrom": [[10.88, 0.0, 0.0], [0.0, 10.88, 0.0], [0.0, 0.0, 31.538]], "sites_fractional": [["Si", 0.022, 0.0249, 0.433], ["Si", 0.2409, 0.2221, 0.4369], ["Si", 0.9722, 0.4876, 0.4351], ["Si", 0.2749, 0.7697, 0.4296], ["Si", 0.4682, 0.9884, 0.4337], ["Si", 0.7801, 0.2658, 0.4344], ["Si", 0.5123, 0.5218, 0.4344], ["Si", 0.7207, 0.728, 0.4301], ["Si", 0.1312, 0.3799, 0.3961], ["Si", 0.3704, 0.1247, 0.3868], ["Si", 0.1227, 0.8748, 0.3899], ["Si", 0.3794, 0.6269, 0.387], ["Si", 0.6241, 0.3717, 0.3934], ["Si", 0.8808, 0.1282, 0.3882], ["Si", 0.621, 0.8833, 0.3913], ["Si", 0.8674, 0.6217, 0.3875], ["Si", 0.0072, 0.2563, 0.3473], ["Si", 0.2463, 0.9978, 0.345], ["Si", 0.9981, 0.7488, 0.3465], ["Si", 0.2494, 0.4998, 0.3471], ["Si", 0.5013, 0.2507, 0.3468], ["Si", 0.751, 0.0019, 0.3468], ["Si", 0.5037, 0.7544, 0.3455], ["Si", 0.7447, 0.4939, 0.3459], ["Si", 0.125, 0.125, 0.3018], ["Si", 0.375, 0.375, 0.3018], ["Si", 0.125, 0.625, 0.3018], ["Si", 0.375, 0.875, 0.3018], ["Si", 0.625, 0.125, 0.3018], ["Si", 0.875, 0.375, 0.3018], ["Si", 0.625, 0.625, 0.3018], ["Si", 0.875, 0.875, 0.3018], ["Si", 0.0, 0.0, 0.2587], ["Si", 0.25, 0.25, 0.2587], ["Si", 0.0, 0.5, 0.2587], ["Si", 0.25, 0.75, 0.2587], ["Si", 0.5, 0.0, 0.2587], ["Si", 0.75, 0.25, 0.2587], ["Si", 0.5, 0.5, 0.2587], ["Si", 0.75, 0.75, 0.2587], ["Si", 0.125, 0.375, 0.2156], ["Si", 0.375, 0.125, 0.2156], ["Si", 0.125, 0.875, 0.2156], ["Si", 0.375, 0.625, 0.2156], ["Si", 0.625, 0.375, 0.2156], ["Si", 0.875, 0.125, 0.2156], ["Si", 0.625, 0.875, 0.2156], ["Si", 0.875, 0.625, 0.2156], ["Si", 0.0, 0.25, 0.1725], ["Si", 0.25, 0.0, 0.1725], ["Si", 0.0, 0.75, 0.1725], ["Si", 0.25, 0.5, 0.1725], ["Si", 0.5, 0.25, 0.1725], ["Si", 0.75, 0.0, 0.1725], ["Si", 0.5, 0.75, 0.1725], ["Si", 0.75, 0.5, 0.1725], ["Si", 0.125, 0.125, 0.1294], ["Si", 0.375, 0.375, 0.1294], ["Si", 0.125, 0.625, 0.1294], ["Si", 0.375, 0.875, 0.1294], ["Si", 0.625, 0.125, 0.1294], ["Si", 0.875, 0.375, 0.1294], ["Si", 0.625, 0.625, 0.1294], ["Si", 0.875, 0.875, 0.1294], ["Si", 0.0018, 0.998, 0.0879], ["Si", 0.2489, 0.251, 0.0849], ["Si", 0.0016, 0.4981, 0.0838], ["Si", 0.2532, 0.7476, 0.0851], ["Si", 0.5017, 0.9968, 0.0845], ["Si", 0.7518, 0.2491, 0.0854], ["Si", 0.5013, 0.5002, 0.086], ["Si", 0.75, 0.7489, 0.0852], ["Si", 0.1277, 0.3765, 0.0378], ["Si", 0.3711, 0.1191, 0.0423], ["Si", 0.1286, 0.8779, 0.0444], ["Si", 0.3775, 0.6221, 0.0405], ["Si", 0.6305, 0.3793, 0.0424], ["Si", 0.8773, 0.1181, 0.0443], ["Si", 0.6272, 0.8723, 0.0394], ["Si", 0.874, 0.6229, 0.0409], ["Si", 0.0157, 0.223, 0.0011], ["Si", 0.2234, 0.0195, 0.9975], ["Si", 0.9906, 0.7678, 0.003], ["Si", 0.2843, 0.4752, 0.9944], ["Si", 0.4856, 0.2638, 0.0054], ["Si", 0.7836, 0.9711, 0.9991], ["Si", 0.5178, 0.7285, 0.9969], ["Si", 0.7284, 0.5245, 0.9954], ["Ga", 0.3433, 0.2768, 0.6171], ["Ga", 0.1982, 0.0421, 0.7913], ["O", 0.6899, 0.6611, 0.7501], ["Al", 0.0983, 0.1367, 0.6061], ["O", 0.0647, 0.4715, 0.653], ["O", 0.4687, 0.588, 0.5594], ["Ga", 0.1298, 0.4624, 0.5921], ["O", 0.2221, 0.1077, 0.7334], ["Ga", 0.6426, 0.6633, 0.559], ["Ga", 0.7852, 0.0764, 0.6783], ["Ga", 0.446, 0.9039, 0.7586], ["O", 0.7302, 0.2461, 0.8979], ["O", 0.8883, 0.1179, 0.7247], ["O", 0.5234, 0.7866, 0.8137], ["O", 0.0196, 0.5696, 0.8846], ["O", 0.8297, 0.6593, 0.6726], ["O", 0.6015, 0.8281, 0.5579], ["O", 0.4498, 0.4685, 0.4769], ["Ga", 0.8037, 0.763, 0.7726], ["Ga", 0.7937, 0.4429, 0.5622], ["Ga", 0.6894, 0.3787, 0.8141], ["O", 0.6368, 0.4813, 0.6886], ["Ga", 0.4167, 0.7842, 0.6736], ["Ga", 0.8659, 0.6276, 0.8607], ["O", 0.0426, 0.3179, 0.7299], ["O", 0.7517, 0.5678, 0.5236], ["Ga", 0.9339, 0.8194, 0.6753], ["Al", 0.3677, 0.4979, 0.9011], ["O", 0.999, 0.1951, 0.6442], ["Ga", 0.3841, 0.2781, 0.8288], ["Al", 0.3406, 0.8504, 0.9233], ["Al", 0.3689, 0.7455, 0.8455], ["O", 0.2112, 0.5107, 0.5392], ["Ga", 0.8793, 0.6676, 0.503], ["Ga", 0.5958, 0.1543, 0.7581], ["O", 0.1791, 0.2857, 0.594], ["O", 0.3061, 0.3281, 0.7738], ["O", 0.419, 0.3033, 0.5573], ["Ga", 0.1069, 0.437, 0.8647], ["O", 0.4021, 0.8957, 0.8719], ["O", 0.5574, 0.2697, 0.8037], ["Ga", 0.9453, 0.2103, 0.8407], ["Ga", 0.2391, 0.7243, 0.7523], ["O", 0.0657, 0.7135, 0.9629], ["Ga", 0.5879, 0.2331, 0.5964], ["Ga", 0.9755, 0.9831, 0.7426], ["Ga", 0.6497, 0.8437, 0.8487], ["O", 0.8445, 0.9437, 0.6466], ["O", 0.5208, 0.4341, 0.9026], ["O", 0.2095, 0.0395, 0.6315], ["O", 0.7843, 0.8812, 0.8131], ["O", 0.7903, 0.776, 0.4723], ["O", 0.8618, 0.4718, 0.7388], ["O", 0.7806, 0.478, 0.9495], ["Ga", 0.4126, 0.1497, 0.517], ["O", 0.6955, 0.5349, 0.6008], ["O", 0.7394, 0.019, 0.9533], ["O", 0.7065, 0.6997, 0.8731], ["Ga", 0.5258, 0.6496, 0.7763], ["O", 0.3565, 0.0156, 0.5511], ["O", 0.3189, 0.1128, 0.8233], ["O", 0.7624, 0.4741, 0.8596], ["O", 0.615, 0.6284, 0.445], ["O", 0.4812, 0.6631, 0.64], ["O", 0.3852, 0.3644, 0.9875], ["Ga", 0.9343, 0.9175, 0.8408], ["Ga", 0.5243, 0.0532, 0.6687], ["O", 0.6282, 0.9972, 0.8707], ["Ga", 0.2219, 0.9943, 0.6874], ["O", 0.8038, 0.7432, 0.5856], ["O", 0.1215, 0.1248, 0.9851], ["O", 0.9494, 0.5038, 0.5809], ["O", 0.3061, 0.242, 0.4829], ["O", 0.8945, 0.0656, 0.8667], ["Ga", 0.464, 0.0429, 0.85], ["O", 0.9073, 0.657, 0.8025], ["O", 0.4857, 0.2118, 0.7123], ["O", 0.9622, 0.9845, 0.4773], ["O", 0.8191, 0.0016, 0.5538], ["O", 0.2697, 0.5198, 0.9445], ["O", 0.3326, 0.6604, 0.7961], ["Ga", 0.6112, 0.3122, 0.6856], ["O", 0.0424, 0.9522, 0.7959], ["O", 0.9981, 0.5631, 0.4799], ["O", 0.5774, 0.5176, 0.8097], ["O", 0.0006, 0.7631, 0.5287], ["O", 0.2659, 0.9595, 0.9529], ["O", 0.5025, 0.0631, 0.4762], ["Ga", 0.147, 0.6217, 0.6679], ["O", 0.4778, 0.7569, 0.7307], ["O", 0.5788, 0.1078, 0.554], ["O", 0.1021, 0.6296, 0.7339], ["O", 0.7324, 0.2867, 0.5634], ["Ga", 0.3539, 0.6808, 0.5918], ["O", 0.1295, 0.124, 0.4444], ["O", 0.3965, 0.9548, 0.6951], ["O", 0.9533, 0.7905, 0.8769], ["O", 0.0853, 0.1842, 0.8082], ["Ga", 0.7518, 0.0765, 0.9016], ["O", 0.0757, 0.452, 0.8059], ["Ga", 0.8721, 0.2884, 0.7441], ["O", 0.278, 0.4033, 0.8642], ["O", 0.4595, 0.1975, 0.8765], ["O", 0.2627, 0.7318, 0.6925], ["Ga", 0.8941, 0.6326, 0.6176], ["O", 0.5065, 0.363, 0.6334], ["O", 0.075, 0.9199, 0.7001], ["Ga", 0.495, 0.9491, 0.5785], ["Ga", 0.3813, 0.4577, 0.5291], ["Ga", 0.732, 0.1334, 0.5291], ["Ga", 0.7435, 0.8985, 0.5968], ["O", 0.644, 0.0355, 0.7115], ["Ga", 0.084, 0.7166, 0.9069], ["Ga", 0.3248, 0.2438, 0.7229], ["O", 0.0324, 0.7248, 0.6394], ["Ga", 0.9909, 0.549, 0.7674], ["Ga", 0.9681, 0.935, 0.5313], ["O", 0.8348, 0.2811, 0.8026], ["O", 0.4388, 0.6272, 0.8758], ["Ga", 0.1495, 0.6692, 0.5184], ["O", 0.2779, 0.8891, 0.7735], ["O", 0.2349, 0.7671, 0.5581], ["O", 0.6011, 0.9553, 0.6265], ["O", 0.9354, 0.267, 0.9614], ["O", 0.4505, 0.7802, 0.9548], ["O", 0.2245, 0.6922, 0.4688], ["Ga", 0.1379, 0.3183, 0.7782], ["O", 0.0832, 0.0151, 0.5662], ["O", 0.8736, 0.8505, 0.7303], ["Ga", 0.0845, 0.3141, 0.6723], ["O", 0.6216, 0.6255, 0.9822], ["O", 0.8883, 0.8681, 0.987], ["O", 0.7427, 0.1933, 0.477], ["O", 0.5236, 0.0247, 0.7884], ["Ga", 0.8546, 0.3528, 0.9215], ["O", 0.9845, 0.3259, 0.8805], ["O", 0.2467, 0.5716, 0.6201], ["O", 0.3717, 0.8491, 0.6146], ["O", 0.6896, 0.1999, 0.6485], ["Ga", 0.5642, 0.2748, 0.9136], ["Al", 0.7572, 0.5673, 0.7106], ["Ga", 0.2353, 0.928, 0.5813], ["O", 0.7031, 0.2777, 0.7344], ["Ga", 0.6021, 0.56, 0.8697], ["O", 0.5504, 0.2038, 0.9641], ["O", 0.2614, 0.3001, 0.6727], ["O", 0.2392, 0.7547, 0.8888], ["Ga", 0.5643, 0.5231, 0.6365], ["O", 0.8766, 0.3761, 0.4482], ["O", 0.4488, 0.1426, 0.625], ["O", 0.3714, 0.8769, 0.4452]]}, "definitions": "The barrier for holes is the channel's valence edge less the insulator's, and that for electrons is the insulator's conduction edge less the channel's. By our own rule, the glass's valence edge passes over one filled level for every 20 anions, which in oxides usually puts it 0.2 to 0.7 eV under the highest, and with nitrogen can put it further. Its conduction edge passes over up to as many empty levels that are spread over fewer than ten atoms.", "notes_on_the_results": {"why_null": "Most of this design's stacks have no gap, so charge can cross their interfaces and pin the line-up. The mean barriers are left null, as are those of each stack with no gap."}, "run_times": ["r²SCAN and HSE06 on the channel's crystal in our DFT code (8 atoms): 26 s on 16 vCPUs (Intel Xeon).", "melt, quench and vibrations of the glass with PET-MAD, 6 runs (125 atoms): 2,692 to 2,818 s each on 4 vCPUs (AMD EPYC).", "r²SCAN relaxation of the glass in our DFT code, 6 runs (125 atoms): 127 to 565 s each on 16 vCPUs (AMD EPYC, Intel Xeon).", "levels of the glass in our DFT code, once with HSE06 and twice with dielectric-dependent PBE0, 6 runs (125 atoms): 370 to 1,237 s each on 16 vCPUs (AMD EPYC, Intel Xeon).", "melt and quench of the insulator on the channel with PET-MAD, 10 runs (239 atoms): 941 to 1,585 s each on 16 vCPUs (AMD EPYC).", "r²SCAN relaxation of the stack in our DFT code, 10 runs (239 atoms): 124 to 286 s each on 16 vCPUs (AMD EPYC, Intel Xeon)."]}